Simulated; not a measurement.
{"formula": "Mg2SnS", "space_group": "R-3m", "property": "Bader charges", "method": {"name": "r²SCAN, with Bader's analysis of the density", "program": "our DFT code", "known_error": "In our tests on over 100 crystals, our DFT code's and VASP's mean charges of an element differed by 0.01 e in the median, and by about 0.3 e at most, in perchlorates, where our DFT code's match a calculation with all the electrons."}, "notes": ["A Bader charge is not an oxidation state: in a salt it's usually smaller, and in an alloy it also counts how the atoms share the space.", "Our own script averages the atoms' charges, and gives any maximum of the density on a bond between two like atoms of a non-metal or metalloid to those atoms.", "Electrons between the atoms, as in an electride, count as an atom's unless the density has a maximum there.", "The values leave out spin–orbit coupling."], "structure": {"cell": {"a": 3.613, "c": 22.304}, "sites": [["Mg", "6c", 0, 0, 0.2343], ["Sn", "3a", 0, 0, 0], ["S", "3b", 0, 0, 0.5]], "relaxed_in": "r²SCAN", "starting_structure": "a calculated one from the Alexandria database"}, "values": {"mean_charges_e": {"Mg": 1.63, "Sn": -1.45, "S": -1.8}, "mean_basin_volumes_Å3": {"Mg": 6.4, "Sn": 40.8, "S": 30.5}}, "ground_state": {"method": "r²SCAN", "program": "our DFT code", "energy_above_hull_meV_per_atom": 80, "magnetic_order": "none"}, "run_times": {"this_property": ["Our DFT code, r²SCAN single point with Bader charges (4 atoms, 2,700 k-points): 15 s on 4 vCPUs (AMD EPYC)."]}}